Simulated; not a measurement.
{"formula": "Ta3Nb4Co6", "space_group": "R-3m", "property": "plasma frequency and Fermi velocity", "method": {"name": "r²SCAN", "program": "The DFT code and BoltzTraP2 26.3.1", "known_error": "In our tests on 28 metals, its plasma frequencies missed the measured ones by 13% in the median and were mostly too high, most of all in the magnets Fe and FeSn, at 1.7 and 2.6 times the measured."}, "notes": ["BoltzTraP2 interpolated the bands from 2341 irreducible k-points. The sums over the Fermi surface are at 300 K, without spin–orbit coupling, averaged over magnetic domains. The plasma frequency is Drude's, unscreened. All electrons are taken to have one mean free path λ, which isn't calculated. Correlations that make electrons heavier are left out.", "These are the figures of the magnetic order that is given, and can change much with that order.", "The remaining notes are on the crystal's structure and ground state.", "r²SCAN puts the magnetic metals Cr, Fe and Co too low in energy beside many of their compounds, so one that has been made can seem unstable, most of all where that element is among its competing phases.", "r²SCAN can give a metal moments that are too large, or that the real one lacks, and can choose the wrong order."], "caution": "The crystal's structure or ground state is in some doubt; see the notes after the results.", "structure": {"cell": {"a": 4.945, "c": 26.369}, "sites": [["Ta", "3a", 0, 0, 0], ["Ta", "6c", 0, 0, 0.4496], ["Nb", "6c", 0, 0, 0.1656], ["Nb", "6c", 0, 0, 0.3457], ["Co", "18h", 0.1629, 0.8371, 0.7453]], "relaxed_in": "r²SCAN", "starting_structure": "a calculated one from the Open Quantum Materials Database"}, "values": {"plasma_frequency_eV": 2.11, "rms_fermi_velocity_1e5_m_per_s": 1.61, "resistivity_times_mean_free_path_1e-16_ohm_m2": 19.6, "lowest_plasma_frequency_eV": 1.75, "highest_plasma_frequency_eV": 2.27, "resistivity_times_mean_free_path_along_best_axis_1e-16_ohm_m2": 17.2, "resistivity_times_mean_free_path_along_worst_axis_1e-16_ohm_m2": 27.3}, "ground_state": {"method": "r²SCAN", "program": "dft", "energy_above_hull_meV_per_atom": 43, "magnetic_order": "antiferromagnetic"}, "notes_on_the_results": {"notes": ["The plasma frequency is 2.27 eV in the ab plane and 1.75 along c, with a root mean square of 2.11. On their own k-mesh, these sums have 0.94 states per eV and atom at the Fermi level.", "The resistivity times λ is 17.2 × 10⁻¹⁶ Ω m² in the ab plane and 27.3 along c, with a harmonic mean of 19.6.", "The remaining notes are on the crystal's structure and ground state.", "Another structure of this formula, one from OQMD in space group R-3m too but with its atoms arranged differently, lies 9 meV per atom below the crystal.", "In its magnetic order, a distortion strains the crystal by up to 1.5% and shifts atoms by up to 0.01 Å, which is averaged out in the structure that is given."]}, "run_times": {"this_property": ["r²SCAN single point with band energies, 13 runs (13 atoms, 512 k-points, spin-polarised): from 59 s (bands at 113 k-points) to 2.7 min (bands at 320 k-points) on 16 vCPUs, summing to 23 min.", "BoltzTraP2, band interpolation and Boltzmann transport, 4 runs (13 atoms, 18 bands): from 5 s (113 irreducible k-points) to 29 s (2,341 irreducible k-points) on 4 vCPUs (Intel Xeon), summing to 49 s.", "Together these used 6.3 vCPU-hours."]}}